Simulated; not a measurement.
{"formula": "MnPtAuZn", "space_group": "I-4m2", "property": "a calculation that gave no result", "of": {"calculation": "magnetocrystalline anisotropy", "settings": {"functional": "r2SCAN", "self-consistent": false}}, "method": {"name": "magnetocrystalline anisotropy, for the crystal as relaxed in r²SCAN", "program": "dft"}, "notes": ["The remaining notes are on the crystal's structure and ground state.", "r²SCAN can give a metal moments that are too large, or that the real one lacks, and can choose the wrong order."], "structure": {"cell": {"a": 4.644, "c": 5.663}, "sites": [["Mn", "2a", 0, 0, 0], ["Pt", "2c", 0, 0.5, 0.25], ["Au", "2d", 0, 0.5, 0.75], ["Zn", "2b", 0, 0, 0.5]], "relaxed_in": "r²SCAN", "starting_structure": "a calculated one from the Alexandria database"}, "ground_state": {"method": "r²SCAN", "program": "dft", "energy_above_hull_meV_per_atom": 46, "magnetic_order": "antiferromagnetic"}, "notes_on_the_results": {"notes": ["The anisotropy is not settled, since spin–orbit coupling cants the spins or mixes the levels too strongly for second variation to hold. Second variation gives K = 26.40 MJ/m³, which isn't given as a value. Spin–orbit coupling is added to the collinear state by second variation. In r²SCAN the spin moments within atomic spheres are Mn ±4.11 μB. The finest k-mesh has 1,728 points, with 138 empty bands and a smearing of 0.1 eV.", "The remaining notes are on the crystal's structure and ground state.", "The crystal's relaxation began in space group F-43m with 4 atoms in the primitive cell, and didn't keep that symmetry."]}, "run_times": {"this_calculation": ["r²SCAN single point with force-theorem magnetic anisotropy, 2 runs (16 atoms, 6×6×6 k-mesh, spin-polarised): 2.1 min and 5.5 min (12×12×12 k-mesh for the non-self-consistent bands) on 16 vCPUs (Intel Xeon).", "pymatgen, Ewald sums of magnetic dipoles: 1 s on 4 vCPUs (AMD EPYC).", "Together these used 2.0 vCPU-hours."]}}